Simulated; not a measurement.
{"formula": "NiPS3", "space_group": "C2/m", "property": "relaxed structure and ground state", "method": {"name": "r²SCAN+rVV10", "program": "dft", "in_general": "The crystal is relaxed with density functional theory in a plane-wave PAW code, using r²SCAN+rVV10, with spin. That is r²SCAN, a meta-GGA functional, with the nonlocal rVV10 term for dispersion forces. DFT starts from a learned potential's guess (PET-MAD or PET-OMat) where that lies near the starting structure, and from the starting structure too where the guess goes far. A few collinear magnetic orders are tried wherever a moment survives, and the relaxation keeps the starting symmetry unless such an order lowers it. All this is at 0 K, for perfectly ordered crystals, without zero-point energy, spin–orbit coupling or a Hubbard U."}, "values": {"volume_Å3_per_atom": 18.51, "density_g_per_cm3": 3.33, "formation_energy_eV_per_atom": -0.428, "cohesive_energy_eV_per_atom": 3.97, "band_gap_eV": 1.54, "least_direct_gap_eV": 1.64, "magnetic_order": "antiferromagnetic", "net_spin_moment_μB_per_formula_unit": 0.0, "largest_atomic_spin_moment_μB": 1.39}, "structure": {"cell": {"a": 5.806, "b": 10.053, "c": 6.628, "beta": 106.88}, "sites": [["Ni", "4g", 0, 0.1666, 0], ["P", "4i", 0.4424, 0, 0.8295], ["S", "4i", 0.2384, 0, 0.241], ["S", "8j", 0.2516, 0.3287, 0.2403]], "relaxed_in": "r²SCAN+rVV10", "starting_structure": "a calculated one from the Materials Project", "before_relaxation": {"space_group": "C2/m", "cell": {"a": 5.82, "b": 10.084, "c": 6.896, "beta": 106.22}, "sites": [["Ni", "4g", 0, 0.1669, 0], ["P", "4i", 0.4448, 0, 0.8351], ["S", "4i", 0.2305, 0, 0.2293], ["S", "8j", 0.2492, 0.3271, 0.2292]]}}, "notes_on_the_results": {"notes": ["Relaxed NiPS₃: space group C2/m, 10 atoms in the primitive cell, 18.51 Å³ per atom, 3.33 g/cm³", "Neighbours: Ni has 6 S (4 at 2.44 and 2 at 2.45 Å) [NiS₆ octahedron, angles 85 to 96°]. P has 3 S at 2.04 Å and 1 P at 2.16 Å. S1 has 1 P at 2.04 Å and 2 Ni at 2.45 Å. S2 has 1 P at 2.04 Å and 2 Ni at 2.44 Å. The shortest Ni–Ni distance is 3.35 Å.", "The strongest bonds, judged by their lengths, form layers, and the shortest contact between those is P–S at 3.73 Å.", "Formation energy: −0.428 eV per atom, from ferromagnetic fcc Ni (space group Fm-3m), black P (space group Cmce; measured enthalpies usually start from red P or else from white P, which lies higher) and orthorhombic S₈ (space group Fddd).", "Magnetism: antiferromagnetic, with no net moment. Spins are opposed in 1/3 of the Ni–Ni pairs at 3.35 Å. The spins form (010) layers 1.7 to 3.3 Å apart, two up and two down. The moments within atomic spheres, whose radii are about 0.4 of each atom's shortest bond and so grow with it, are Ni ±1.39, S2 ±0.07 μB.", "This is the lowest state found from 13 collinear starts. On the structure relaxed from parallel spins, rougher runs with fewer k-points give the states these energies in meV per Ni, by the share of Ni–Ni pairs that are opposed: this order (1/3 at 3.36 Å and none at 6.64 Å), −55; 1/3 at 3.36 Å and 1/4 at 6.64 Å, −55; 1/3 at 3.36 Å and all at 6.64 Å, −54; 1/3 at 3.36 Å and 3/4 at 6.64 Å, −54; all at 3.36 Å and half at 6.64 Å, −47; parallel, 0. With each relaxed and with the full k-points, this state lies 56 meV per Ni below parallel spins. The list leaves out further states, from −5.5 up.", "Band gap (r²SCAN+rVV10): 1.54 eV, indirect. The least direct gap is 1.64 eV. That is in the zone of the magnetic cell, which is twice as large as the crystal's primitive cell and folds its bands."]}, "run_times": {"this_calculation": ["r²SCAN+rVV10 single point, 8 runs (10 atoms): from 11 s (48 k-points, spin-polarised) to 30 s (80 k-points, spin-polarised, light settings) on 4 vCPUs, summing to 2.5 min.", "r²SCAN+rVV10 single point, 11 runs (spin-polarised): from 5 s (20 atoms, 45 k-points, light settings) to 30 s (20 atoms, 40 k-points, light settings) on 16 vCPUs, summing to 2.1 min.", "r²SCAN+rVV10 relaxation, 5 runs (spin-polarised): from 11 s (10 atoms, 192 k-points, 2 steps) to 18 s (20 atoms, 96 k-points, 2 steps) on 16 vCPUs (AMD EPYC), summing to 69 s.", "r²SCAN+rVV10 single point with band energies, 3 runs (20 atoms, 96 k-points, spin-polarised): from 17 s (bands at 30 k-points) to 30 s (bands at 77 k-points) on 16 vCPUs (AMD EPYC), summing to 67 s.", "Together these used 80 vCPU-minutes."]}}